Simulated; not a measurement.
{"material": "AlN with Ca on 25% of the cation sites and Si on 25% of the cation sites, stress-free", "wanted": "its permittivity, stiffness and piezoelectric constants", "series": ["AlN with 12 X on cation sites and 12 Si on cation sites, in a cell of 48 formula units, stress-free: the element X changes", "AlN with 12 Ca on cation sites and 12 X on cation sites, in a cell of 48 formula units, stress-free: the element X changes", "AlN with n Ca on cation sites and n Si on cation sites, in a cell of 48 formula units, stress-free: the number n changes"], "method": "Plane-wave PAW DFT in our DFT code, at 0 K, in a neutral periodic cell of 48 formula units, Al24Ca12Si12N48, with a smooth cutoff centred at 570 eV (510 in HSE06). Structures were searched with the learned potential PET-MAD, and relaxed on the forces of r²SCAN+rVV10. The cations are in one fixed quasi-random arrangement. The cell's a and c are relaxed, and it keeps its hexagonal shape. Values in r²SCAN, PBEsol, LDA and HSE06 are each relaxed again in that functional, on its own lattice. Gaps are between the last filled and the first empty level on four k-points that include Γ, after a search for lower electronic states. Optical permittivities and Born charges are by perturbation theory, on k-points that our DFT code refines. The ions' harmonic response, the stiffness and the Berry phases are by finite differences on the k-point (¼, ¼, ¼), and in HSE06 on those four points.", "definitions": "Permittivities are relative and at fixed strain, stiffnesses are at fixed field, and piezoelectric constants are the proper ones. All are those of one domain, with no part from moving walls, hopping defects or a change of phase. Axis 3 is c, from a cation to the anion that it bonds along c, and the tensors are averaged about it. d33f = e33/C33 and e31f = e31 − e33·C13/C33 are a clamped film's, kt² = e33²/(e33² + ε₀·ε33·C33), and the sound speed is the longitudinal one at open circuit. The effective polar frequency is that at which one vibration with all the Born charges' strength would give the ions' part of the permittivity. The shifts are means along axis 3, for a field or a strain along it, and linearity is tested only there. Coordinations are Hoppe's effective ones.", "known_errors": ["Mean errors of r²SCAN+rVV10 against measurements at room temperature, with marks that were set beforehand: undoped wurtzites' stiffness, 5% on 15 values (mark 10%); undoped wurtzites' piezoelectric constants, 17% on 6 values (mark 20%); undoped wurtzites' static permittivity, 8% on 5 values (mark 15%); AlScN's stiffness, 5% on 14 values (mark 10%) and 8% on 6 changes with doping (mark 50%); AlScN's piezoelectric constants e, 10% on 11 values (mark 20%) and 22% on 2 changes with doping (mark 50%); AlScN's piezoelectric constants d, 13% on 7 values (mark 30%); d33 in wurtzite alloys other than AlScN, 57% on 4 values (mark 30%), which misses; their gain in d33, 37% on 6 changes with doping (mark 50%); AlN alloys' coupling, 36% on 7 values (mark 30%) and 65% on 2 changes with doping (mark 50%), which misses; AlN alloys' sound speed, 6% on 5 values (mark 7%) and 20% on 3 changes with doping (mark 50%); AlN alloys' static permittivity, 19% on 8 values (mark 20%); wurtzites' optical permittivity, 12% on 11 values (mark 10%) and 37% on 5 changes with doping (mark 50%), which misses.", "For AlN and its alloys alone, the sizes were off by these amounts: static permittivity −35 to +15% (9 values); constants e −13 to +24% (14 values); constants d −22 to +28% (9 values); coupling −4 to +94% (7 values); stiffness −16 to +14% (19 values); optical permittivity −6 to −3% (3 values).", "Most alloys' measured values are films' or resonators', and laboratories differ by up to about half, so that error may not all be the method's. Strained films, GaN's piezoelectric constants and hosts other than AlN, GaN and ZnO weren't checked against measurements.", "Against denser k-meshes, in three alloys, the semilocal permittivities, stiffnesses and e33 moved by 0.2% at most, and the shears' e by under 2%.", "In 8 polar cells VASP, along our DFT code's patterns of shifts, differed on average by 12.6% in the ions' part of ε33, 1.2% in e33 and 0.3% in C33.", "In 12 nitride alloys, the standard deviation between two or three quasi-random arrangements was 0 to 8% in e33, 1 to 12% in d33f and 0 to 5% in ε33."], "doubts": ["Some of these results are doubtful; see the notes after them."], "phases": {"wurtzite": {"static_permittivity_33": {"r²SCAN+rVV10": 12.37, "r²SCAN": 13.09, "PBEsol": 12.61, "LDA": 12.27, "HSE06": 12.39}, "static_permittivity_11": {"r²SCAN+rVV10": 10.49, "r²SCAN": 10.45, "PBEsol": 11.41, "LDA": 11.39, "HSE06": 10.24}, "optical_permittivity_33": {"r²SCAN+rVV10": 4.67, "r²SCAN": 4.64, "PBEsol": 5.11, "LDA": 5.03, "HSE06": 4.48}, "optical_permittivity_11": {"r²SCAN+rVV10": 4.61, "r²SCAN": 4.59, "PBEsol": 5.03, "LDA": 4.97, "HSE06": 4.42}, "e33_C_per_m2": {"r²SCAN+rVV10": 1.0, "r²SCAN": 0.7, "PBEsol": 1.34, "LDA": 1.44, "HSE06": 0.95}, "e31_C_per_m2": {"r²SCAN+rVV10": -0.52, "r²SCAN": -0.55, "PBEsol": -0.5, "LDA": -0.5, "HSE06": -0.52}, "e15_C_per_m2": {"r²SCAN+rVV10": -0.22, "r²SCAN": -0.21, "PBEsol": -0.2, "LDA": -0.22, "HSE06": -0.2}, "d33_pm_per_V": {"r²SCAN+rVV10": 6.2, "r²SCAN": 4.9, "PBEsol": 8.6, "LDA": 8.8, "HSE06": 6.0}, "d31_pm_per_V": {"r²SCAN+rVV10": -3.0, "r²SCAN": -2.7, "PBEsol": -3.7, "LDA": -3.9, "HSE06": -2.9}, "d15_pm_per_V": {"r²SCAN+rVV10": -2.6, "r²SCAN": -2.5, "PBEsol": -2.5, "LDA": -2.6, "HSE06": -2.4}, "d33f_pm_per_V": {"r²SCAN+rVV10": 3.78, "r²SCAN": 2.78, "PBEsol": 5.39, "LDA": 5.48, "HSE06": 3.66}, "e31f_C_per_m2": {"r²SCAN+rVV10": -0.92, "r²SCAN": -0.84, "PBEsol": -1.07, "LDA": -1.12, "HSE06": -0.91}, "thickness_coupling_kt2_percent": {"r²SCAN+rVV10": 3.3, "r²SCAN": 1.7, "PBEsol": 6.1, "LDA": 6.8, "HSE06": 3.1}, "C33_GPa": {"r²SCAN+rVV10": 263, "r²SCAN": 252, "PBEsol": 249, "LDA": 262, "HSE06": 259}, "C11_GPa": {"r²SCAN+rVV10": 271, "r²SCAN": 271, "PBEsol": 255, "LDA": 264, "HSE06": 275}, "C12_GPa": {"r²SCAN+rVV10": 125, "r²SCAN": 123, "PBEsol": 119, "LDA": 124, "HSE06": 125}, "C13_GPa": {"r²SCAN+rVV10": 106, "r²SCAN": 102, "PBEsol": 106, "LDA": 113, "HSE06": 106}, "C44_GPa": {"r²SCAN+rVV10": 86, "r²SCAN": 86, "PBEsol": 80, "LDA": 84, "HSE06": 87}, "sound_speed_along_c_km_per_s": {"r²SCAN+rVV10": 9.21, "r²SCAN": 8.96, "PBEsol": 9.11, "LDA": 9.25, "HSE06": 9.14}, "gap_eV": {"r²SCAN+rVV10": 2.59, "r²SCAN": 2.61, "PBEsol": 2.09, "LDA": 2.24, "HSE06": 3.39}, "lattice_constants_A": {"r²SCAN+rVV10": [3.238, 5.075], "r²SCAN": [3.243, 5.085], "PBEsol": [3.244, 5.073], "LDA": [3.216, 5.028], "HSE06": [3.241, 5.074]}, "what_explains_them_in_r²SCAN+rVV10": {"c_over_a": 1.567, "mean_u": 0.389, "least_and_most_buckling_of_a_column_A": [0.14, 0.84], "volume_per_cation_site_A3": 23.04, "density_g_per_cm3": 3.21, "by_element": {"Al": {"coordination": 3.8, "bond_A": 1.899, "bader_charge_e": 2.49, "born_charge_11_33_e": [2.61, 2.73], "shift_against_N_pm_per_MV_per_cm": 0.38, "shift_against_N_pm_per_percent_of_strain": 0.4}, "Ca": {"coordination": 4.1, "bond_A": 2.286, "bader_charge_e": 1.44, "born_charge_11_33_e": [2.21, 2.26], "shift_against_N_pm_per_MV_per_cm": 0.51, "shift_against_N_pm_per_percent_of_strain": 1.94}, "Si": {"coordination": 3.6, "bond_A": 1.757, "bader_charge_e": 3.11, "born_charge_11_33_e": [3.14, 3.11], "shift_against_N_pm_per_MV_per_cm": 0.19, "shift_against_N_pm_per_percent_of_strain": 0.55}, "N": {"coordination": 2.9, "bond_A": 1.847, "bader_charge_e": -2.38, "born_charge_11_33_e": [-2.64, -2.7]}}, "largest_shear_stress_that_the_held_shape_leaves_GPa": 1.1, "effective_polar_frequency_11_33_per_cm": [524, 468], "ions'_part_of_the_permittivity_33": {"linear": 7.7, "between fields of ±1 MV/cm": 7.71}, "with_the_ions_clamped": {"e33_C_per_m2": -0.45, "C33_GPa": 405}, "ions'_part_of_e33_C_per_m2": {"linear": 1.45, "between strains of ±0.5%": 1.42}}}}, "changes": {"from": "AlN, stress-free", "the wurtzite phase's static permittivity along c": {"r²SCAN+rVV10": 3.22, "r²SCAN": 3.92, "PBEsol": 2.82, "LDA": 2.74, "HSE06": 3.24, "methods_agree_on_the_sign": "yes"}, "the wurtzite phase's e33, in C/m²": {"r²SCAN+rVV10": -0.51, "r²SCAN": -0.76, "PBEsol": -0.25, "LDA": -0.2, "HSE06": -0.58, "methods_agree_on_the_sign": "yes"}, "the wurtzite phase's d33 with its plane clamped, in pm/V": {"r²SCAN+rVV10": -0.14, "r²SCAN": -1.03, "PBEsol": 0.91, "LDA": 1.05, "HSE06": -0.36, "methods_agree_on_the_sign": "no"}, "the wurtzite phase's thickness coupling kt², in %": {"r²SCAN+rVV10": -3.5, "r²SCAN": -4.7, "PBEsol": -1.5, "LDA": -1.1, "HSE06": -4.0, "methods_agree_on_the_sign": "yes"}, "the wurtzite phase's C33, in GPa": {"r²SCAN+rVV10": -121, "r²SCAN": -132, "PBEsol": -105, "LDA": -109, "HSE06": -122, "methods_agree_on_the_sign": "yes"}}, "r²SCAN+rVV10_structure_of_the_wurtzite_phase": {"cell_A": [[9.714, 0.0, 0.0], [0.0, 11.217, 0.0], [0.0, 0.0, 10.149]], "fractional_positions": {"Al": "0.9958 0.9938 0.9990; 0.1716 0.2515 0.0009; 0.9880 0.0055 0.5001; 0.1536 0.2502 0.5068; 0.9845 0.1715 0.7521; 0.1445 0.4082 0.7499; 0.9854 0.6613 0.2500; 0.0027 0.5041 0.5070; 0.0005 0.6584 0.7460; 0.3369 0.1686 0.2597; 0.5081 0.4211 0.2232; 0.5040 0.2522 0.4948; 0.5105 0.9273 0.2585; 0.5210 0.9051 0.7534; 0.8262 0.2667 0.9939; 0.6735 0.0016 0.5001; 0.8365 0.2526 0.5045; 0.6721 0.1673 0.7456; 0.8337 0.4228 0.7438; 0.6730 0.5046 0.0151; 0.8189 0.9178 0.2654; 0.6608 0.5027 0.4999; 0.8357 0.7560 0.5006; 0.6720 0.6670 0.7421", "Ca": "0.9902 0.1684 0.2288; 0.1683 0.4272 0.2450; 0.1568 0.9105 0.2339; 0.1439 0.9041 0.7520; 0.3491 0.9962 0.9836; 0.3336 0.9920 0.4956; 0.3361 0.1675 0.7325; 0.5255 0.3992 0.7761; 0.3299 0.4982 0.9917; 0.3433 0.6701 0.7368; 0.6943 0.0122 0.0034; 0.8283 0.7548 0.9889", "Si": "0.9923 0.4979 0.9961; 0.1719 0.7398 0.0143; 0.1507 0.7526 0.4989; 0.5084 0.2556 0.0183; 0.5004 0.7433 0.0000; 0.3392 0.6654 0.2593; 0.3307 0.4506 0.5273; 0.5114 0.7592 0.4955; 0.6639 0.1735 0.2601; 0.8212 0.4256 0.2519; 0.6634 0.6709 0.2596; 0.8370 0.9272 0.7384", "N": "0.9507 0.9820 0.1700; 0.1932 0.2428 0.1788; 0.9942 0.1700 0.4515; 0.1686 0.4226 0.4671; 0.9646 0.0185 0.6786; 0.1315 0.2553 0.6904; 0.9935 0.1682 0.9498; 0.1242 0.4085 0.9436; 0.9566 0.5050 0.1725; 0.1701 0.7027 0.1883; 0.0006 0.6639 0.4359; 0.1284 0.8980 0.4629; 0.9916 0.5000 0.6903; 0.1442 0.7213 0.6598; 0.0339 0.6459 0.9404; 0.1454 0.8872 0.9875; 0.3576 0.0085 0.2233; 0.5126 0.2431 0.2036; 0.3283 0.1970 0.4476; 0.4917 0.4229 0.4518; 0.3548 0.9697 0.7287; 0.5327 0.2357 0.6650; 0.3562 0.2137 0.9504; 0.5295 0.4056 0.0202; 0.3664 0.5248 0.2166; 0.5090 0.7449 0.1907; 0.3359 0.7071 0.4316; 0.5355 0.8995 0.4374; 0.3200 0.4684 0.6926; 0.5366 0.7557 0.6611; 0.3347 0.6988 0.9643; 0.5430 0.8767 0.9381; 0.6674 0.0214 0.2258; 0.7920 0.2811 0.1872; 0.6740 0.1748 0.4325; 0.8346 0.4227 0.4275; 0.6796 0.9974 0.6928; 0.8279 0.2602 0.6945; 0.6574 0.2022 0.9333; 0.8347 0.4348 0.9382; 0.6772 0.5180 0.2105; 0.8121 0.7468 0.2207; 0.6526 0.6676 0.4335; 0.8304 0.9165 0.4487; 0.6925 0.5154 0.6768; 0.8384 0.7600 0.6956; 0.6239 0.6439 0.9303; 0.8645 0.9260 0.8989"}}, "notes_on_the_results": {"doubts": ["The methods disagree widely on the wurtzite phase's d33 with its plane clamped, in pm/V: from 2.78 to 5.48."]}, "run_times": ["one phase's search with PET-MAD, and its r²SCAN+rVV10 relaxations in our DFT code, 2 runs (96 atoms): 173 to 279 s each on 8 vCPUs (AMD EPYC, Intel Xeon).", "r²SCAN+rVV10 relaxations and responses to fields and strains, for 1 phase, in our DFT code (96 atoms): 815 s on 16 vCPUs (AMD EPYC).", "the phases relaxed again in r²SCAN, in our DFT code, with steps from PET-MAD (96 atoms): 40 s on 8 vCPUs (AMD EPYC).", "r²SCAN relaxations and responses to fields and strains, for 1 phase, in our DFT code (96 atoms): 547 s on 16 vCPUs (AMD EPYC).", "the phases relaxed again in PBEsol, in our DFT code, with steps from PET-MAD (96 atoms): 45 s on 8 vCPUs (AMD EPYC).", "PBEsol relaxations and responses to fields and strains, for 1 phase, in our DFT code (96 atoms): 365 s on 16 vCPUs (AMD EPYC).", "the phases relaxed again in LDA, in our DFT code, with steps from PET-MAD (96 atoms): 38 s on 8 vCPUs (AMD EPYC).", "LDA relaxations and responses to fields and strains, for 1 phase, in our DFT code (96 atoms): 338 s on 16 vCPUs (AMD EPYC).", "HSE06 relaxations and responses to fields and strains, for 1 phase, in our DFT code (96 atoms): 145 s on one H200."]}